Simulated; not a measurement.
{"formula": "CaRhIn4", "space_group": "Pmma", "property": "surface energy and work function", "of": {"face": "(1 0 1)", "terminations": ["Ca, with In at 0.20 Å beneath it as cut", "In, with Ca at 0.84 Å beneath it as cut"]}, "method": {"name": "r²SCAN on a slab", "program": "dft", "known_error": "In our r²SCAN tests, work functions were 0.2 eV too low on average and up to 0.7 (37 faces of 16 crystals), and five elements' mean surface energies within 21% of measurement; compounds' are untested."}, "notes": ["The surface stress is rough: in our test on one face of a metal, it went from 0.8 to 1.9 N/m with the mesh and the thickness.", "The cut breaks 22.5 Ca–In (3.28 to 3.69 Å), 14.3 In–In (3.01 to 3.31 Å) and 2.0 Rh–In (2.60 Å) bonds per nm², for the two new faces together.", "The slab's two sides differ, so its energy and stress are their means, and any pair of numbers is in the order of the terminations.", "The slab is bare and stoichiometric. A learned potential (PET-OMat) chose its cut and starting positions, from which r²SCAN relaxed it, with its middle held. A reconstruction may have been missed, and no other thickness was tried."], "structure": {"cell": {"a": 8.681, "b": 4.263, "c": 7.468}, "sites": [["Ca", "2e", 0.25, 0, 0.3992], ["Rh", "2e", 0.25, 0, 0.8073], ["In", "2a", 0, 0, 0], ["In", "2f", 0.25, 0.5, 0.0655], ["In", "4j", 0.0654, 0.5, 0.6863]], "relaxed_in": "r²SCAN", "starting_structure": "a calculated one from the Materials Project", "slab": {"atoms": 24, "thickness_A": 11.3, "surface_cell": {"a": 4.26, "b": 11.45, "gamma": 90.0}}}, "values": {"mean_surface_energy_J_per_m2": 0.91, "work_function_eV": [3.46, 4.1], "mean_tensile_surface_stress_averaged_over_directions_N_per_m": 0.8, "outer_atoms_move_out_from_slab_middle_A": [{"Ca": -0.29}, {"In": 0.14}]}, "ground_state": {"method": "r²SCAN", "program": "dft", "energy_above_hull_meV_per_atom": 0, "magnetic_order": "none"}, "notes_on_the_results": {"notes": ["Another cut of this face gives 0.89 J/m²."]}, "run_times": {"this_property": ["The learned potential PET-OMat, first guess at the structure, which DFT may not use (12 atoms): 9 s on 4 vCPUs (AMD EPYC).", "The learned potential PET-OMat, screening and relaxations of candidate slabs, 4 runs (at most 112 atoms): from 49 s (1 face) to 3.0 min (13 faces) on 16 vCPUs, summing to 5.7 min.", "r²SCAN relaxation in a fixed cell, 5 runs (cell with vacuum): from 34 s (24 atoms, 45 k-points, 5 steps) to 2.0 min (48 atoms, 20 k-points, 6 steps) on 16 vCPUs (AMD EPYC), summing to 7.3 min.", "r²SCAN single point, 10 runs: from 18 s (12 atoms, 819 k-points) to 1.8 min (48 atoms, 52 k-points, cell with vacuum) on 16 vCPUs (AMD EPYC), summing to 9.5 min.", "Together these used 6.0 vCPU-hours.", "These runs were for 5 cuts of its faces together."]}}